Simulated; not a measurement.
{"formula": "PrAgAs2", "space_group": "Pnma", "property": "plasma frequency and Fermi velocity", "method": {"name": "r²SCAN", "program": "Our DFT code and BoltzTraP2 26.3.1", "known_error": "In our tests on 28 metals, its plasma frequencies missed the measured ones by 13% in the median and were mostly too high, most of all in the magnets Fe and FeSn, at 1.7 and 2.6 times the measured."}, "notes": ["BoltzTraP2 interpolated the bands from 290 irreducible k-points. The sums over the Fermi surface are at 300 K, without spin–orbit coupling. The plasma frequency is Drude's, unscreened. All electrons are taken to have one mean free path λ, which isn't calculated. Correlations that make electrons heavier are left out.", "The remaining notes are on the crystal's structure and ground state.", "Pr is calculated as trivalent, with its 4f electrons held in the core, so their moment and levels are left out. Its PAW file is pslibrary's, regenerated with an added f projector that was set by agreement with VASP."], "structure": {"cell": {"a": 21.475, "b": 4.046, "c": 4.104}, "sites": [["Pr", "4c", 0.1153, 0.25, 0.2235], ["Ag", "4c", 0.2502, 0.25, 0.722], ["As", "4c", 0.002, 0.25, 0.6958], ["As", "4c", 0.3371, 0.25, 0.2228]], "relaxed_in": "r²SCAN", "starting_structure": "a measured one from the Crystallography Open Database"}, "values": {"plasma_frequency_eV": 2.25, "rms_fermi_velocity_1e5_m_per_s": 6.12, "resistivity_times_mean_free_path_1e-16_ohm_m2": 63.1, "lowest_plasma_frequency_eV": 0.69, "highest_plasma_frequency_eV": 3.16, "resistivity_times_mean_free_path_along_best_axis_1e-16_ohm_m2": 34.5, "resistivity_times_mean_free_path_along_worst_axis_1e-16_ohm_m2": 578}, "ground_state": {"method": "r²SCAN", "program": "our DFT code", "energy_above_hull_meV_per_atom": 0, "magnetic_order_without_4f_moments": "none"}, "notes_on_the_results": {"notes": ["The plasma frequency is 3.16 eV along b, 2.16 along c and 0.69 along a, with a root mean square of 2.25. On their own k-mesh, these sums have 0.12 states per eV and atom at the Fermi level.", "The resistivity times λ is 34.5 × 10⁻¹⁶ Ω m² along b, 59.5 along c and 578 along a, with a harmonic mean of 63.1."]}, "run_times": {"this_property": ["Our DFT code, r²SCAN single point with band energies, 5 runs (16 atoms, 128 k-points): from 18 s (bands at 60 k-points) to 45 s (bands at 320 k-points) on 16 vCPUs (AMD EPYC), summing to 2.5 min.", "BoltzTraP2, band interpolation and Boltzmann transport, 3 runs (16 atoms): from 6 s (6 bands, 60 irreducible k-points) to 6 s (8 bands, 290 irreducible k-points) on 4 vCPUs (Intel Xeon), summing to 18 s.", "Together these used 41 vCPU-minutes."]}}